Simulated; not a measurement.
{"material": "amorphous Si₅₈H₄₂ at 1.818 g/cm³", "family": "covalent amorphous films", "design": {"base": "Si", "second": "H", "second_percent": 42, "third": null, "third_percent": 0, "fourth": null, "fourth_percent": 0, "packing": 87}, "nominal_atomic_percent": {"H": 42.0, "Si": 58.0}, "method": "One cell of this glass, which learned potentials quenched from the melt and DFT then relaxed. One cell's values scatter about the glass's. Springs hindered gas molecules from forming while it was hot, and where there is Si they also hinder any O from bonding to C or H. The density is an input. So fast a quench leaves far more dangling bonds than a real film has, and the composition may really crystallise or unmix. VASP then calculated the cells in r²SCAN+rVV10 at one k-point, without spin. A cell counts as relaxed if no force is over 0.15 eV/Å. A learned potential proposes how the ions follow a strain or a field, and directions in which it slides are pinned. That can leave one cell's modulus a fifth too high. The moduli are Voigt's averages, an upper bound. Neighbours are counted within 0.4 Å of the sum of their covalent radii but not across four-membered rings, and their means are over the atoms other than hydrogen. The mean bond length averages each kind of bond's median, and leaves out bonds to hydrogen. The formation energy is from the elements' crystals and molecules, whose runs had their own cutoff and k-meshes, with no correction. The electrons' responses are plain r²SCAN's. The spectrum is of independent electrons on a finer mesh, with the empty bands raised by HSE06's shift. The index is at 633 nm, from ε∞ in a finite field, with that spectrum's dispersion. A defect's absorption can pull a cell's index below √ε∞.", "check_against_measurements": {"summary": "Against measurements on deposited films, at their measured densities, this method's mean error, and its root-mean-square error in a change, were: Young's modulus 15% high and 31% (9 cases, and 4 with no value); index 31% high and 76% (10 cases, and 7 with no value); dielectric constant κ 4% low and 23% (13 cases, and 1 with no value). Over amorphous materials of all sorts, they were 1% high and 2% for 50 bond lengths, and 1% high and 13% for 53 coordination numbers. The index did no better than predicting no change. No formation energy or thermal conductivity was compared.", "properties": {"Young's modulus": {"bar": "missed, with an error in a change of 31%, against a bar of 22% and 143% for predicting no change", "least_change_taken_as_resolved": "37%"}, "dielectric constant κ": {"bar": "missed, with an error in a change of 23%, against a bar of 15% and 40% for predicting no change", "least_change_taken_as_resolved": "27%"}, "mean bond length": {"bar": "missed, with an error in a change of 2.7% among films, against a bar of 2% and 22% for predicting no change", "least_change_taken_as_resolved": "4%"}, "mean coordination number": {"bar": "missed, with an error in a change of 13% (15% among films), against a bar of 10% and 69% for predicting no change", "least_change_taken_as_resolved": "17%"}}, "failed": {"refractive index": "an error in a change of 76%, against a bar of 3.5% and 18% for predicting no change"}}, "atoms_in_the_cell": {"H": 60, "Si": 83}, "density_g_per_cm3": 1.818, "youngs_modulus_gpa": 53.141, "mean_coordination": 3.988, "mean_bond_length_angstrom": 2.349, "formation_energy_ev_per_atom": 0.169, "pressure_gpa": 0.238, "bulk_modulus_gpa": 33.821, "shear_modulus_gpa": 21.46, "failures": [], "structure_from_the_learned_potential": {"cubic_cell_side_angstrom": 12.975, "positions_angstrom": {"H": [[12.059, 0.183, 9.362], [3.181, 1.668, 8.114], [9.831, 12.594, 2.61], [4.093, 11.701, 1.881], [0.822, 1.881, 7.952], [2.868, 6.458, 12.229], [6.974, 12.664, 2.476], [0.813, 6.992, 0.47], [4.378, 10.911, 5.619], [0.429, 0.029, 11.614], [10.339, 1.956, 5.912], [8.916, 3.803, 5.852], [11.913, 7.82, 6.124], [9.836, 1.66, 10.468], [9.528, 2.496, 8.544], [12.074, 3.296, 2.142], [2.605, 5.96, 6.666], [12.567, 10.929, 3.258], [2.292, 11.894, 0.265], [2.375, 10.27, 10.076], [1.896, 11.588, 7.604], [1.99, 0.826, 10.002], [6.989, 8.044, 2.017], [6.798, 10.524, 2.9], [12.295, 5.656, 7.614], [2.888, 0.624, 2.65], [0.827, 8.346, 2.259], [1.786, 3.255, 1.48], [4.272, 9.526, 12.578], [3.41, 12.46, 11.742], [7.957, 11.529, 8.536], [9.75, 12.775, 9.644], [1.988, 1.722, 12.256], [4.54, 8.902, 6.102], [0.635, 9.523, 6.301], [3.612, 9.165, 1.946], [7.994, 11.369, 6.398], [1.639, 10.496, 2.067], [2.517, 8.189, 8.166], [4.511, 10.947, 8.978], [0.529, 11.589, 9.661], [2.478, 7.988, 10.551], [2.423, 7.057, 4.664], [7.285, 11.334, 0.674], [1.214, 7.228, 6.638], [4.06, 1.645, 10.857], [8.687, 0.011, 4.814], [6.063, 12.545, 5.791], [2.637, 10.02, 4.248], [8.317, 8.294, 6.056], [6.612, 9.383, 7.011], [1.091, 4.961, 12.095], [0.894, 8.004, 4.57], [12.778, 1.112, 0.679], [2.929, 3.106, 9.747], [1.091, 1.626, 3.816], [8.219, 0.763, 8.617], [4.609, 4.063, 11.917], [10.108, 0.365, 7.616], [12.773, 5.356, 2.071]], "Si": [[7.402, 2.325, 3.931], [10.14, 7.978, 0.761], [9.424, 1.261, 0.382], [8.208, 6.091, 4.104], [6.558, 12.86, 11.0], [3.848, 7.696, 1.922], [11.069, 12.104, 9.72], [9.219, 2.559, 2.342], [6.033, 7.19, 1.25], [5.497, 9.445, 11.729], [7.136, 2.42, 6.439], [8.047, 10.053, 3.553], [12.532, 8.708, 9.021], [4.478, 0.512, 11.718], [4.284, 5.867, 9.224], [10.99, 11.227, 11.886], [9.744, 6.239, 2.282], [9.535, 5.171, 5.819], [9.061, 10.078, 11.266], [9.886, 9.954, 2.051], [3.952, 12.633, 3.037], [3.437, 3.249, 5.672], [12.56, 2.846, 10.502], [0.614, 4.94, 10.677], [7.446, 3.604, 10.666], [9.168, 5.521, 8.173], [3.88, 4.451, 3.685], [8.84, 11.554, 5.196], [5.586, 4.086, 6.046], [11.927, 6.006, 3.113], [5.763, 0.539, 6.879], [6.227, 5.664, 10.479], [10.024, 6.187, 10.371], [11.34, 2.773, 3.337], [11.035, 10.902, 5.777], [6.493, 4.949, 1.438], [9.374, 4.376, 11.719], [12.958, 10.025, 12.311], [12.735, 0.943, 3.709], [8.746, 10.147, 8.982], [3.371, 7.976, 9.359], [2.371, 6.422, 0.656], [7.199, 6.626, 8.535], [7.143, 10.988, 12.21], [3.195, 11.277, 4.807], [7.468, 8.152, 4.835], [8.292, 3.315, 8.427], [11.581, 4.552, 4.877], [10.373, 12.199, 1.227], [5.235, 7.716, 5.548], [8.902, 7.805, 11.728], [4.985, 9.63, 9.505], [7.035, 12.865, 8.75], [12.937, 8.06, 3.431], [2.11, 4.603, 7.005], [10.911, 10.288, 8.153], [11.588, 9.895, 3.701], [12.803, 4.476, 6.843], [6.591, 7.4, 11.999], [1.835, 12.393, 6.347], [2.843, 4.303, 1.559], [6.011, 0.784, 2.76], [0.167, 8.227, 6.857], [6.904, 8.927, 8.389], [12.594, 12.93, 1.611], [8.786, 4.526, 1.053], [12.481, 2.562, 8.16], [1.14, 1.238, 11.139], [6.392, 4.431, 3.734], [5.492, 1.582, 0.586], [3.74, 6.764, 4.053], [7.383, 1.711, 12.167], [11.123, 1.181, 6.914], [1.124, 11.293, 0.934], [12.524, 12.741, 5.707], [12.332, 7.827, 12.743], [4.769, 3.757, 0.394], [0.895, 10.249, 10.176], [12.218, 6.894, 10.564], [3.442, 1.133, 6.753], [10.533, 2.378, 11.569], [2.474, 4.456, 9.309], [5.435, 6.062, 7.18]]}}, "structure_relaxed_by_dft": {"cubic_cell_side_angstrom": 12.975, "positions_angstrom": {"H": [[12.02, 0.169, 9.287], [3.237, 1.658, 8.182], [9.815, 12.628, 2.719], [4.198, 11.669, 1.863], [0.829, 1.891, 7.941], [3.019, 6.35, 12.251], [7.037, 12.653, 2.433], [0.864, 6.966, 0.422], [4.375, 10.894, 5.577], [0.452, 0.041, 11.594], [10.36, 1.989, 5.863], [8.974, 3.774, 5.837], [11.898, 7.788, 6.108], [9.813, 1.618, 10.479], [9.546, 2.481, 8.585], [12.093, 3.302, 2.127], [2.645, 5.995, 6.746], [12.488, 10.981, 3.215], [2.278, 11.97, 0.281], [2.362, 10.234, 9.979], [1.921, 11.557, 7.582], [1.995, 0.863, 9.954], [7.003, 8.072, 2.014], [6.707, 10.522, 2.952], [12.278, 5.671, 7.639], [2.952, 0.619, 2.556], [0.837, 8.397, 2.194], [1.775, 3.204, 1.518], [4.26, 9.544, 12.594], [3.43, 12.457, 11.756], [7.858, 11.45, 8.525], [9.697, 12.712, 9.612], [2.004, 1.763, 12.228], [4.527, 8.898, 6.121], [0.595, 9.554, 6.274], [3.602, 9.15, 1.965], [8.006, 11.349, 6.428], [1.628, 10.54, 2.084], [2.465, 8.122, 8.191], [4.511, 10.948, 8.953], [0.524, 11.614, 9.621], [2.425, 8.013, 10.61], [2.416, 7.006, 4.672], [7.2, 11.329, 0.687], [1.231, 7.249, 6.591], [4.112, 1.66, 10.893], [8.675, 0.032, 4.848], [6.083, 12.523, 5.778], [2.596, 10.052, 4.194], [8.352, 8.316, 6.073], [6.645, 9.369, 7.033], [1.059, 4.942, 12.124], [0.881, 8.064, 4.524], [12.711, 1.136, 0.665], [2.873, 3.078, 9.766], [1.121, 1.604, 3.81], [8.278, 0.691, 8.579], [4.594, 4.069, 11.965], [10.088, 0.382, 7.574], [12.849, 5.349, 2.052]], "Si": [[7.405, 2.349, 3.929], [10.117, 8.0, 0.74], [9.446, 1.272, 0.417], [8.249, 6.096, 4.105], [6.594, 12.849, 11.01], [3.842, 7.678, 1.94], [11.044, 12.082, 9.685], [9.239, 2.576, 2.376], [6.037, 7.197, 1.274], [5.466, 9.445, 11.715], [7.136, 2.436, 6.453], [7.989, 10.063, 3.56], [12.527, 8.713, 8.995], [4.508, 0.504, 11.743], [4.262, 5.869, 9.29], [11.026, 11.31, 11.885], [9.768, 6.243, 2.26], [9.571, 5.158, 5.8], [9.118, 10.095, 11.324], [9.812, 9.978, 2.018], [3.997, 12.625, 2.998], [3.441, 3.27, 5.729], [12.538, 2.849, 10.493], [0.581, 4.955, 10.702], [7.432, 3.593, 10.663], [9.184, 5.508, 8.157], [3.887, 4.412, 3.703], [8.816, 11.564, 5.199], [5.596, 4.125, 6.06], [11.977, 6.018, 3.064], [5.773, 0.524, 6.86], [6.23, 5.653, 10.5], [10.015, 6.166, 10.36], [11.373, 2.788, 3.341], [11.025, 10.895, 5.747], [6.493, 4.951, 1.469], [9.37, 4.359, 11.718], [0.001, 10.05, 12.286], [12.753, 0.938, 3.69], [8.748, 10.062, 9.047], [3.309, 7.966, 9.405], [2.388, 6.378, 0.638], [7.213, 6.6, 8.555], [7.15, 10.958, 12.217], [3.188, 11.294, 4.77], [7.481, 8.145, 4.862], [8.309, 3.304, 8.437], [11.635, 4.588, 4.86], [10.31, 12.226, 1.292], [5.233, 7.708, 5.574], [8.882, 7.798, 11.719], [4.936, 9.62, 9.495], [7.068, 12.823, 8.74], [12.941, 8.1, 3.365], [2.121, 4.635, 7.056], [10.894, 10.272, 8.126], [11.539, 9.906, 3.646], [12.812, 4.502, 6.861], [6.578, 7.407, 12.006], [1.848, 12.398, 6.345], [2.801, 4.28, 1.629], [6.064, 0.765, 2.748], [0.161, 8.233, 6.816], [6.872, 8.894, 8.423], [12.539, 12.939, 1.584], [8.785, 4.522, 1.056], [12.477, 2.564, 8.147], [1.153, 1.258, 11.112], [6.429, 4.459, 3.76], [5.515, 1.601, 0.599], [3.747, 6.738, 4.068], [7.413, 1.716, 12.182], [11.115, 1.2, 6.881], [1.114, 11.325, 0.932], [12.529, 12.744, 5.699], [12.302, 7.868, 12.714], [4.745, 3.769, 0.447], [0.883, 10.272, 10.148], [12.199, 6.915, 10.549], [3.454, 1.147, 6.796], [10.523, 2.346, 11.57], [2.452, 4.449, 9.361], [5.413, 6.074, 7.236]]}}, "run_times": ["melt and quenches on learned NEPs in LAMMPS, and an anneal on PET-MAD-S 1.6, 6 runs (142 to 143 atoms): 5,023 to 6,261 s each on 4 vCPUs (AMD EPYC).", "r²SCAN+rVV10 relaxation in VASP, 6 runs (142 to 143 atoms): 324 to 742 s each on 16 vCPUs (AMD EPYC, Intel Xeon).", "r²SCAN response to a field in VASP, 4 runs (143 atoms): 467 to 2,133 s each on 16 vCPUs (AMD EPYC, Intel Xeon).", "r²SCAN+rVV10 force constants in VASP, 4 runs (143 atoms): 679 to 1,738 s each on 16 vCPUs (AMD EPYC).", "r²SCAN+rVV10 elastic constants in VASP, 6 runs (142 to 143 atoms): 483 to 1,481 s each on 16 vCPUs (AMD EPYC, Intel Xeon).", "HSE06 levels in VASP, 4 runs (143 atoms): 92 to 120 s each on 16 vCPUs (AMD EPYC).", "r²SCAN optical spectrum in VASP, 4 runs (143 atoms): 398 to 593 s each on 16 vCPUs (AMD EPYC)."]}